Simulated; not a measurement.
{"formula": "NaBa2Cu3O6", "space_group": "Fmmm", "property": "magnetic ordering temperature, exchange couplings and magnons", "method": {"name": "r²SCAN fit to collinear orders' energies, with a classical Monte Carlo", "program": "The DFT code and UppASD 6.0.2", "known_error": "Our tests had too few crystals with such spins to give its error."}, "notes": ["The couplings are from the energies of collinear orders, with the relaxed crystal held. 14 runs were made, in cells of up to 48 atoms. The k-meshes have 24 to 64 points.", "The magnons are from linear spin-wave theory without anisotropy.", "This fit gave KCuF₃ five times its measured temperature, so with spins on Cu its temperatures may be far too high.", "The Curie–Weiss temperature is much rougher than an ordering temperature, and can have the wrong sign where couplings compete.", "A coupling's neighbours are the number of such pairs that an atom of its first site has, on average.", "With the same couplings, quantum spins S would have mean-field and Curie–Weiss temperatures (S + 1)/S times as large as these classical ones.", "An element's sites are numbered as they come in the structure.", "The remaining notes are on the crystal's structure and ground state.", "r²SCAN can choose the wrong magnetic order, or give one to a crystal that really has none."], "caution": "The crystal's structure or ground state is in some doubt; see the notes after the results.", "values": {"neel_temperature_K": 17, "mean_field_temperature_K": 72, "curie_weiss_temperature_K": 41, "model_keeps_the_order": true, "magnon_bandwidth_meV": 66, "fastest_magnon_speed_km_per_s": 3.5, "mean_spins_with_what_they_induce_μB": {"Cu2": 1.0}, "chief_couplings": [{"pair": "Cu2–Cu2", "distance_Å": 2.54, "neighbours": 1, "spins": "parallel", "J_meV": 14.6}, {"pair": "Cu2–Cu2", "distance_Å": 3.35, "neighbours": 1, "spins": "opposed", "J_meV": -1.0}, {"pair": "Cu2–Cu2", "distance_Å": 4.28, "neighbours": 1, "spins": "opposed", "J_meV": -1.9}, {"pair": "Cu2–Cu2", "distance_Å": 4.98, "neighbours": 1, "spins": "opposed", "J_meV": -0.12}, {"pair": "Cu2–Cu2", "distance_Å": 5.94, "neighbours": 2, "spins": "opposed", "J_meV": -0.46}]}, "structure": {"cell": {"a": 8.404, "b": 11.4, "c": 14.388}, "sites": [["Na", "8i", 0, 0, 0.1696], ["Ba", "8f", 0.25, 0.25, 0.25], ["Ba", "8h", 0, 0.2684, 0], ["Cu", "8g", 0.1906, 0, 0], ["Cu", "16n", 0.1514, 0, 0.3513], ["O", "16m", 0, 0.1166, 0.311], ["O", "32p", 0.2016, 0.1111, 0.0921]], "relaxed_in": "r²SCAN", "starting_structure": "a measured one from the Crystallography Open Database"}, "ground_state": {"method": "r²SCAN", "program": "dft", "energy_above_hull_meV_per_atom": 0, "magnetic_order": "antiferromagnetic"}, "notes_on_the_results": {"notes": ["They are fitted to E = −Σ J e·e over pairs of unit vectors, so a positive J favours parallel spins. There are 7 couplings, out to 5.9 Å, which take in those of longer bonds. Of the couplings, 2 are too small to tell from none, and taken as none. The fit misses the energies by 0.07 meV per spin, where those energies span 18 meV per spin.", "All of one atom's couplings add up to: Cu2 +18.5 meV. In such a sum each counts as positive where it favours this order. In the model, parallel spins lie 3.9 meV per spin above this order, with the structure held.", "In the model this order is stable against every small turn, so no spiral, canting or other order lies lower.", "The remaining notes are on the crystal's structure and ground state.", "Without a U, the gap in r²SCAN of a compound with moments on an open d shell can be several times too narrow."]}, "run_times": {"this_property": ["r²SCAN single point, 14 runs (spin-polarised): from 16 s (24 atoms, 4×4×4 k-mesh) to 38 s (48 atoms, 24 k-points) on 16 vCPUs, summing to 6.5 min.", "UppASD, classical Heisenberg Monte Carlo temperature scan with the model's ground state and spin waves (8 spins and 24 couplings per cell, supercells of some thousands of spins): 28 s on 16 vCPUs (AMD EPYC).", "Together these used 1.9 vCPU-hours."]}}